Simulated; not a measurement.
{"formula": "CeRu4P12", "space_group": "Im-3", "property": "the gap and the moments in a hybrid functional", "method": {"name": "a hybrid functional, starting from the crystal as relaxed in r²SCAN", "program": "dft", "settings": {"hybrid": "r2SCANh"}, "run_in": "r²SCANh", "as_run": ["The DFT code calculated the crystal as relaxed in r²SCAN, with no atom moved and in its magnetic order, in r²SCANh, which has 10% exact exchange at every range, with the rest of exchange and correlation from r²SCAN."], "in_general": "Bands and any moments are made self-consistent in the hybrid from the ground state's magnetic order, with atoms held and without spin–orbit coupling. The less a crystal screens, the more exact exchange it needs. In our tests against 125 nonmagnetic solids' measured gaps, HSE06 was mostly nearer where PBE0 gave under 5 eV, which averaged 0.5 too wide. PBE0 was nearer above. Beyond 6.5 eV both fell short. The DFT code gives the levels and the moments, and our own scripts find the band edges among them."}, "notes": ["The DFT code calculated the crystal as relaxed in r²SCAN, with no atom moved and in its magnetic order, in r²SCANh, which has 10% exact exchange at every range, with the rest of exchange and correlation from r²SCAN."], "values": {"band_gap_by_r²SCANh_in_eV": 0.53}, "structure": {"cell": {"a": 8.065}, "sites": [["Ce", "2a", 0, 0, 0], ["Ru", "8c", 0.25, 0.25, 0.25], ["P", "24g", 0, 0.1436, 0.3567]], "relaxed_in": "r²SCAN", "starting_structure": "a calculated one from the Materials Project"}, "notes_on_the_results": {"notes": ["Band gap (r²SCANh): 0.53 eV, indirect. The least direct gap is 0.59 eV. That is in the zone of the magnetic cell, which is twice as large as the crystal's primitive cell and folds its bands. r²SCAN's own gap is 0.41 eV, and its least direct gap is 0.51 eV.", "Moments in r²SCANh: Ce 0.87 (0.69 before) μB, with a net moment of 0.00 μB per formula unit."]}, "run_times": {"this_calculation": ["r²SCANh single point (34 atoms, 3×3×3 k-mesh, spin-polarised): 9.5 min on 16 vCPUs (Intel Xeon).", "r²SCANh single point (34 atoms, 3×3×3 k-mesh, spin-polarised): 3.5 min on 32 vCPUs (Intel Xeon).", "r²SCANh single point with band energies, 2 runs (34 atoms, 3×3×3 k-mesh, bands at 4 k-points, spin-polarised): 4.3 to 9.2 min each on 32 vCPUs (Intel Xeon).", "PBEsol+U single point, 2 runs (34 atoms, 2×2×2 k-mesh, spin-polarised): 33 to 52 s each on 4 vCPUs (AMD EPYC).", "PBEsol+U search for the lowest filling of the orbitals (34 atoms, 2×2×2 k-mesh, spin-polarised, light settings): 61 s on 4 vCPUs (AMD EPYC).", "Together these used 12 vCPU-hours."]}}